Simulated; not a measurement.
{"formula": "Ga3AlAs4", "space_group": "P-43m", "property": "a dopant's or impurity's charge states, levels and formation energy", "of": {"defect": "I on As's site"}, "series": ["Guests on As's site in Ga3AlAs4 (P-43m)", "I on As's site in different crystals"], "results": {"r²SCAN": {"method": {"name": "r²SCAN supercell at one k-point, searched from several starting structures in PBEsol, corrected for its size, and set against HSE06's band edges, with the energies of the states that are stable or nearly so from a larger supercell of 96 atoms at four k-points", "program": "VASP 6.6.1 for the supercells and the alignment of the band edges, and our DFT code for the host's permittivities, gap in HSE06 and competing phases, with our own scripts for the search, the relaxations and the size correction", "known_error": "As it's run here, against 16 measured levels of s and p elements on a site (12 in Si or Ge), this method was 0.09 eV off on average, or 7% of the gap (34% at worst), where guessing mid-gap is 31% off. That passed our mark. It gave no value for 2 more. The tests of the method as it's run here weren't blind: the calculation, and our rules for which values count, were refined after results on those cases had been seen, though nothing was fitted to them. Formation energies were checked only for 8 interstitial 3d metals in Si, and were 0.43 eV (16%) from measured ones on average, and mostly too low.", "formation_energies": "They are VASP's, all lowered by 0.02 eV, which is our DFT code's difference from it on single points at a charge of +2, each with its own elements. That is because VASP's PAW files here are lighter."}, "values": {"host_band_gap_in_HSE06_eV": 1.67, "stable_charges": [2, 0], "further_charges_may_be_stable": true, "transition_levels": [{"charges": "+2/0", "above_valence_band_eV": 1.38, "below_conduction_band_eV": 0.29}], "formation_energy_with_fermi_level_at_valence_band_top_eV": {"+2": 0.41, "0": 3.18}, "formation_energy_with_fermi_level_in_mid_gap_eV": 2.09, "growth_for_these_energies": {"favours_the_defect": "most", "chemical_potentials_from_elements_at_0_K_eV": {"I": -1.06, "As": -0.9}, "in_equilibrium_with": ["elemental Ga", "I₂ gas at 1000 K and 1 bar", "solid GaAs from the Materials Project"]}}, "bader_charges": {"method": "Bader's partition of r²SCAN's density in our DFT code, on VASP's structures and spins, in units of e. They are usually much smaller than formal charges.", "by_the_cell's_charge": {"+2": {"guest": -0.53, "atom_that_it_replaces": -1.1, "nearest_neighbours": [{"element": "Ga", "count": 3, "mean_charge": 0.78, "in_the_perfect_crystal": 0.77}, {"element": "Al", "count": 1, "mean_charge": 2.08, "in_the_perfect_crystal": 2.1}]}, "0": {"guest": -0.58, "atom_that_it_replaces": -1.1, "nearest_neighbours": [{"element": "Ga", "count": 2, "mean_charge": 0.75, "in_the_perfect_crystal": 0.77}, {"element": "Al", "count": 1, "mean_charge": 2.08, "in_the_perfect_crystal": 2.1}]}}}, "second_code": {"method": "Our DFT code repeated the stable states in r²SCAN as single points on VASP's structures and spins, with its own PAW files and its own energies of the elements. It then searched each for a lower electronic state, with the spin free and the atoms held. The structures, the band edges, any change in a larger supercell and any hydrogen-like estimate are taken from the first calculation, so those aren't checked.", "levels_above_valence_band": {"(+2/0)": {"VASP_eV": 1.38, "dft_eV": 1.39, "difference_as_percent_of_the_gap": 0.5}}, "formation_energy_from_the_elements_in_mid_gap": {"VASP_eV": 1.95, "dft_eV": 1.93, "difference_as_percent": -1.2}, "search_by_charge": {"+2": "It found no state more than 0.05 eV lower.", "0": "It found no state more than 0.05 eV lower."}}}, "HSE06": {"method": {"name": "HSE06 supercell at one k-point, with the atoms relaxed from where r²SCAN left them after a search in PBEsol, and corrected for its size, with r²SCAN's changes of energy in a larger supercell of 96 atoms at four k-points", "program": "Our DFT code, after the semilocal runs in VASP 6.6.1, with our own scripts for the search, the relaxations and the size correction", "known_error": "As it's run here, against 18 measured levels of s and p elements on a site (13 in Si or Ge), this method was 0.08 eV off on average, or 9% of the gap (36% at worst), and mostly too high, where guessing mid-gap is 32% off. That passed our mark. The tests of the method as it's run here weren't blind: the calculation, and our rules for which values count, were refined after results on those cases had been seen, though nothing was fitted to them."}, "values": {"host_band_gap_eV": 1.67, "stable_charges": [2, 0], "further_charges_may_be_stable": true, "transition_levels": [{"charges": "+2/0", "above_valence_band_eV": 1.44, "below_conduction_band_eV": 0.23}]}}, "DD-RSH-CAM": {"method": {"name": "DD-RSH-CAM supercell at one k-point, with the atoms relaxed from where r²SCAN left them after a search in PBEsol, and corrected for its size, with r²SCAN's changes of energy in a larger supercell of 96 atoms at four k-points", "program": "Our DFT code, after the semilocal runs in VASP 6.6.1, with our own scripts for the search, the relaxations and the size correction", "known_error": "As it's run here, against 16 measured levels of s and p elements on a site (13 in Si or Ge), this method was 0.10 eV off on average, or 10% of the gap (42% at worst), and mostly too high, where guessing mid-gap is 31% off. That passed our mark. It gave no value for 2 more. The tests of the method as it's run here weren't blind: the calculation, and our rules for which values count, were refined after results on those cases had been seen, though nothing was fitted to them."}, "values": {"host_band_gap_eV": 1.89, "stable_charges": [2, 0], "further_charges_may_be_stable": true, "transition_levels": [{"charges": "+2/0", "above_valence_band_eV": 1.47, "below_conduction_band_eV": 0.42}]}}}, "agreement": "The functionals r²SCAN, HSE06 and DD-RSH-CAM agree that this defect can turn positive (a donor level), and that it is stable at a charge of +2 and 0. A level counts here however deep it is, and needn't dope the crystal. Further charges may be stable in each. The one level that can be compared is (+2/0): r²SCAN, HSE06 and DD-RSH-CAM put it 83%, 86% and 78% of the way up their gaps, and differ by 8% of the gap. These results aren't independent: the hybrids start from r²SCAN's structures and spins, or from each other's, and try no other charge, and r²SCAN takes HSE06's band edges.", "formation_energy_from_the_elements_in_mid_gap": {"about": "The guest comes from its element at 0 K, and any atom that it replaces returns to its own, so no compound limits their chemical potentials. The Fermi level is in the middle of HSE06's gap, and each method has its own lowest charge there. The elements have r²SCAN's structures and magnetic orders in each method, but for weak moments and moves worth under 0.05 eV, and any change that r²SCAN found in a larger supercell is added in each. Unless it's noted otherwise, the r²SCAN and rev-vdW-DF2 values are VASP's, shifted by our DFT code's difference from it on single points in r²SCAN. The HSE06 value comes from the same code and supercells as its levels, with no dispersion forces. The rev-vdW-DF2 value comes from single points in VASP on r²SCAN's structures and spins, at each charge within 0.5 eV of the lowest in r²SCAN. HSE06's and rev-vdW-DF2's formation energies haven't been checked against measurements.", "r²SCAN": {"program": "VASP, shifted towards our DFT code", "charge": 2, "energy_eV": 1.93}, "HSE06": {"program": "our DFT code", "charge": 2, "energy_eV": 1.82, "by_charge_with_fermi_level_at_valence_band_top_eV": {"+2": 0.15, "0": 3.04}}, "rev-vdW-DF2": {"program": "VASP, shifted towards our DFT code", "charge": 2, "energy_eV": 1.84}, "agreement": {"on_the_sign": "they agree", "spread_eV": 0.11, "spread_as_percent_of_the_mean_size": 6}}, "explaining_quantities": {"about": "These are for the first supercell, and the charges that came out stable, except those whose energy is only an estimate. Each functional relaxes from the last one's structure, and stops once it's predicted to gain under 8 meV more (16 in r²SCAN, after its first step), so distances may be a few hundredths of an Å off its own minimum, or still the last one's. One k-point can split bonds that should be equal, by as much as 6% for a soft centre in a narrow gap, and so a splitting of that size doesn't show a real distortion. A guest's move off its site may be false too. Orbitals are Kohn–Sham ones at the supercell's one k-point, which misses the band edges, and count from that functional's own valence-band top with no correction for the cell's charge, so they aren't transition levels. The nearest atoms needn't all be bonded.", "host_band_edges_on_r²SCAN's_structure_with_the_mean_potentials_aligned": {"r²SCAN": {"valence_band_top_eV": 0.0, "conduction_band_bottom_eV": 1.28}, "HSE06": {"valence_band_top_eV": -0.18, "conduction_band_bottom_eV": 1.49}}, "host_static_permittivity_in_r²SCAN_principal_values": [12.6, 12.6, 12.6], "r²SCAN": {"moments_and_shares": "within VASP's atomic spheres", "nearest_atoms_of_the_replaced_atom_Å": {"Al": [2.45], "Ga": [2.46, 2.46, 2.46]}, "by_charge": {"+2": {"no_atom_moved_in_this_functional": true, "nearest_atoms_Å": {"Al": [2.78], "Ga": [2.84, 2.85, 2.86]}, "guest_off_its_site_Å": 0.03, "largest_move_of_a_host_atom_Å": 0.4, "the_cell's_moment_μB": 0, "highest_filled_orbital": {"eV": -0.78, "percent_on_the_guest": 1}, "lowest_empty_orbital": {"eV": 1.65, "percent_on_the_guest": 4}}, "0": {"nearest_atoms_Å": {"Al": [2.7], "Ga": [2.85, 2.88, 3.84]}, "guest_off_its_site_Å": 0.09, "largest_move_of_a_host_atom_Å": 1.47, "the_cell's_moment_μB": 0, "highest_filled_orbital": {"eV": 0.89, "percent_on_the_guest": 1}, "lowest_empty_orbital": {"eV": 1.88, "percent_on_the_guest": 4}}}}, "HSE06": {"moments_and_shares": "Hirshfeld's and Voronoi's, in our DFT code", "nearest_atoms_of_the_replaced_atom_Å": {"Al": [2.45], "Ga": [2.46, 2.46, 2.46]}, "by_charge": {"+2": {"nearest_atoms_Å": {"Al": [2.76], "Ga": [2.86, 2.86, 2.88]}, "guest_off_its_site_Å": 0.01, "largest_move_of_a_host_atom_Å": 0.41, "the_cell's_moment_μB": 0, "highest_filled_orbital": {"eV": -0.83, "percent_on_the_guest": 1}, "lowest_empty_orbital": {"eV": 1.99, "percent_on_the_guest": 3}}, "0": {"nearest_atoms_Å": {"Al": [2.71], "Ga": [2.85, 2.88, 3.79]}, "guest_off_its_site_Å": 0.11, "largest_move_of_a_host_atom_Å": 1.44, "the_cell's_moment_μB": 0, "highest_filled_orbital": {"eV": 0.99, "percent_on_the_guest": 1}, "lowest_empty_orbital": {"eV": 2.23, "percent_on_the_guest": 3}}}}, "DD-RSH-CAM": {"moments_and_shares": "Hirshfeld's and Voronoi's, in our DFT code", "nearest_atoms_of_the_replaced_atom_Å": {"Al": [2.45], "Ga": [2.46, 2.46, 2.46]}, "by_charge": {"+2": {"no_atom_moved_in_this_functional": true, "nearest_atoms_Å": {"Al": [2.77], "Ga": [2.84, 2.85, 2.87]}, "guest_off_its_site_Å": 0.03, "largest_move_of_a_host_atom_Å": 0.4, "the_cell's_moment_μB": 0, "highest_filled_orbital": {"eV": -0.81, "percent_on_the_guest": 1}, "lowest_empty_orbital": {"eV": 2.02, "percent_on_the_guest": 3}}, "0": {"nearest_atoms_Å": {"Al": [2.71], "Ga": [2.85, 2.88, 3.74]}, "guest_off_its_site_Å": 0.14, "largest_move_of_a_host_atom_Å": 1.43, "the_cell's_moment_μB": 0, "highest_filled_orbital": {"eV": 1.01, "percent_on_the_guest": 1}, "lowest_empty_orbital": {"eV": 2.27, "percent_on_the_guest": 3}}}}}, "structure": {"host": {"relaxed_in": "r²SCAN", "relaxed_by": "our DFT code", "cell": {"a": 5.671}, "sites": [["Ga", "3c", 0, 0.5, 0.5], ["Al", "1a", 0, 0, 0], ["As", "4e", 0.2498, 0.2498, 0.2498]], "starting_structure": "an ordered model of a disordered alloy, made by putting other elements into a structure from the Materials Project or the Crystallography Open Database and relaxing it with the learned potential PET-OMat"}, "defect_in_r²SCAN": {"supercell_vectors_Å": [[-5.671, -5.671, 5.671], [-5.671, 5.671, 5.671], [-5.671, 0.0, -11.342]], "the_16_nearest_atoms_from_the_guest_by_charge_Å": {"+2": [["Al", -1.61, -1.6, -1.6], ["Ga", 1.64, 1.63, -1.66], ["Ga", -1.66, 1.63, 1.64], ["Ga", 1.65, -1.67, 1.64], ["As", 0.03, 2.85, 2.86], ["As", 2.87, 2.85, 0.02], ["As", -0.05, 2.85, -2.88], ["As", 2.87, 0.01, 2.86], ["As", -2.89, 2.85, -0.04], ["As", -2.88, -0.06, 2.86], ["As", -2.87, 0.01, -2.87], ["As", 2.87, -0.06, -2.87], ["As", 0.01, -2.88, -2.87], ["As", -2.87, -2.88, 0.02], ["As", -0.04, -2.89, 2.87], ["As", 2.88, -2.89, -0.04]], "0": [["Al", -1.62, -1.59, -1.48], ["Ga", 1.56, -1.68, 1.68], ["Ga", -1.7, 1.62, 1.67], ["Ga", 2.23, 2.25, -2.18], ["As", 2.79, 2.77, 0.2], ["As", 2.8, -0.09, -2.81], ["As", -0.12, 2.8, -2.81], ["As", -0.06, -2.89, -2.8], ["As", 2.82, -2.91, 0.04], ["As", -2.92, -0.03, -2.81], ["As", -0.03, 2.83, 2.93], ["As", 2.82, -0.03, 2.94], ["As", -2.93, 2.84, 0.0], ["As", -2.89, -2.9, 0.1], ["As", -2.92, -0.05, 2.89], ["As", -0.08, -2.93, 2.92]]}}}, "notes": {"on all the methods": ["Charges from +2 to 0 were calculated, in a supercell of 48 atoms whose images lie 9.8 Å apart. There, at one mean-value k-point, away from Γ, VASP relaxed 28 defect structures with PBEsol, and then, with r²SCAN, the best at each charge that the defect held. A relaxation stops, often at its first step in the second functional, once it is predicted to gain under 4 meV more in the first or 8 meV in the second (16 after its first step), and that gain is counted. One that runs out of steps may have up to 50 meV left. The size correction (after Kumagai and Oba) uses a static permittivity of 12.6. Of the structures in PBEsol, 12 began from random distortions, at charges of +2, +1 and 0. Where PBEsol left other forms near the best there, the lowest few were relaxed in r²SCAN too. Last, three in PBEsol began from the best structure of a nearby charge. That stage found no clearly lower state that is counted.", "No run was made at a negative charge, since the search stops where PBEsol shows no level of the defect's own for more electrons, so such a state isn't ruled out.", "Only the nearest neighbours are listed, so longer bonds may be left out.", "Every value leaves out spin–orbit coupling, which in r²SCAN narrows the host's gap by 0.10 eV (8%).", "The host was relaxed with its symmetry kept. On a coarser k-mesh that both codes took, VASP's gap with the supercell's PAW files differs from our DFT code's in HSE06 by −0.017 eV (−1.0%), and in DD-RSH-CAM by −0.084 eV (−4.5%). The conduction-band bottom is set by our DFT code's gap, so depths below it from VASP's cells would change by as much against VASP's own.", "DD-RSH-CAM's share of exact exchange comes from the electronic permittivity in r²SCAN, and wasn't made self-consistent. Fitted to the screening in the random-phase approximation on r²SCAN's bands, its inverse range is 1.20 Å⁻¹.", "The search can still miss a lower structure. In 91 settled defects of a random sample, twelve further random starting structures at each charge that they held lowered the least energy at some Fermi level by over 0.1 eV in 11, in r²SCAN's first supercell. The median of those falls was 0.4 eV (17% of the gap), and the largest 1.9 eV. Counting unstable charges too, 27 of 424 states fell by over 0.1 eV. This record's values include no such further random structures.", "To scale any error here, 0.1 eV is 6% of this crystal's gap in HSE06. The tests and other runs of ours that the methods' notes cite mostly used earlier builds of the programs."], "on r²SCAN": ["Aligned by the mean electrostatic potential, HSE06's valence-band top lies 0.18 eV below r²SCAN's, and its conduction-band bottom 0.21 eV above r²SCAN's, whose gap is 1.28 eV with the supercell's settings. Unless it is said below, a deep level stays put while those edges move, so its depth changes by that edge's shift.", "With r²SCAN, VASP also relaxed the states that are stable or nearly so in a larger supercell, of 96 atoms whose images lie 13.9 Å apart, and corrected them likewise. That changed their energies by −0.07 eV at +2, +0.04 eV at +1 and −0.03 eV at 0. In that cell they and the perfect crystal were last relaxed with four k-points in place of one, which by itself changed their energies by up to 0.07 eV, except that a state with a trapped or a widely spread carrier kept one, and takes that change from a state without it. The results include those changes, while the structures are the first cell's. Any other charge takes the change of the nearest one that was repeated. Counting from the valence-band top, the first cell alone gave (+2/0) at 1.36 eV.", "The level (+2/0) takes more than one electron at once (negative U), and there the charge +1 lies 0.26 eV higher by a hydrogen-like estimate.", "At a charge of +2, it has 1 Al at 2.78 Å and 3 Ga at 2.85 Å, where As had 1 Al at 2.45 Å and 3 Ga at 2.46 Å. At a charge of 0, it has 1 Al at 2.70 Å and 2 Ga at 2.85 to 2.88 Å, where As had 1 Al at 2.45 Å and 3 Ga at 2.46 Å (of which 1 Ga is now 3.84 Å away), and one Ga atom has moved 1.5 Å away from the defect's site.", "These energies put the crystal 3 meV per atom above its competing phases of other formulas, which is within the functional's error, so it is taken as level with them, which narrows the chemical potentials' range or fixes them.", "I₂ is taken as no richer than at 1000 K and 1 bar, and all else is at 0 K.", "The chemical potentials rest on energies at 0 K in r²SCAN, by our DFT code, of the elements, the host and any competing phases, each relaxed within its symmetry and searched for lower magnetic states in small cells. Those phases were picked from lists of known and predicted crystals by earlier calculations and learned potentials' estimates, so one may have been missed. Unmeasured cells that seem to be only the host with a little of the guest weren't counted."], "on HSE06": ["Our DFT code then relaxed the perfect cell and three of the defect's structures in HSE06, on the same lattice. The perfect cell's atoms hardly moved. The valence-band top and the gap of 1.67 eV are HSE06's by our DFT code for the crystal's own cell, whose atoms were relaxed likewise, but on a k-mesh and with its symmetry kept. That hardly changed the gap.", "At each structure's end our DFT code searched for a lower electronic state, with the net spin free. The atoms were held in that search, so it can miss a state that is lower only once they have moved. For the states that count it found none more than 0.03 eV lower.", "With r²SCAN, VASP also relaxed the states that are stable or nearly so in a larger supercell, of 96 atoms whose images lie 13.9 Å apart, and corrected them likewise. That changed their energies by −0.07 eV at +2, +0.04 eV at +1 and −0.03 eV at 0. In that cell they and the perfect crystal were last relaxed with four k-points in place of one, which by itself changed their energies by up to 0.07 eV, except that a state with a trapped or a widely spread carrier kept one, and takes that change from a state without it. HSE06 wasn't run in that cell, and its energies at those charges are given the same changes. Any other charge takes the change of the nearest one that was repeated.", "As the Fermi level rises through the gap, the defect's charge goes from +2 to 0. (+2/0) lies 1.44 eV above the valence-band top and 0.23 eV below the conduction-band bottom. It takes more than one electron at once (negative U), and there the charge +1 lies 0.16 eV higher. No negative state was found to be stable in the gap.", "Counting from the valence-band top, the study from r²SCAN's energies, in the same gap, has (+2/0) at 1.38 eV.", "At a charge of +2, it has 1 Al at 2.76 Å and 3 Ga at 2.87 Å, where As had 1 Al at 2.45 Å and 3 Ga at 2.46 Å. At a charge of 0, it has 1 Al at 2.71 Å and 2 Ga at 2.86 Å, where As had 1 Al at 2.45 Å and 3 Ga at 2.46 Å (of which 1 Ga is now 3.79 Å away), and one Ga atom has moved 1.4 Å away from the defect's site.", "The defect's own relaxation in HSE06 gained 0.00 eV at +2, 0.01 eV at +1 and 0.01 eV at 0.", "The following capture's numbers are only for information, and aren't settled, since one of its two states isn't counted as stable. At a charge of 0 the defect can capture a hole from the valence-band top, which frees 1.28 eV. The atoms then move, by 8.3 amu^½ Å in mass-weighted distance, and give 0.35 eV to phonons, so the emission peaks at 0.94 eV. By the forces that set off that motion, the phonons' mean energy is 21 meV, and so the Huang–Rhys factor is 16. That makes the band 0.20 eV wide at half its height in the cold, and 0.32 eV at 300 K. The two states' parabolas cross 0.63 eV up, which is the classical barrier to capture without light. Any error in HSE06's gap passes into these energies. This capture is at the level (+1/0), 1.28 eV above the valence-band top and 0.39 eV below the conduction-band bottom. That isn't among the levels above, since the state at a charge of +1 misses being stable by 0.16 eV where it comes nearest. In that state, with one unpaired electron, it has 1 Al at 2.73 Å and 3 Ga at 2.88 to 2.97 Å, where As had 1 Al at 2.45 Å and 3 Ga at 2.46 Å."], "on DD-RSH-CAM": ["Our DFT code then relaxed the perfect cell and three of the defect's structures in DD-RSH-CAM, on the same lattice. The perfect cell's atoms moved by up to 0.01 Å, which gained 0.01 eV, and the defect's structures were given the same moves beforehand. The valence-band top and the gap of 1.89 eV are DD-RSH-CAM's by our DFT code for the crystal's own cell, whose atoms were relaxed likewise, but on a k-mesh and with its symmetry kept. That widened the gap by 0.01 eV. DD-RSH-CAM's share of exact exchange falls from 100% at short range to 9% at long range, which is the inverse of the crystal's electronic permittivity, and is half way between at 0.4 Å.", "At each structure's end our DFT code searched for a lower electronic state, with the net spin free. The atoms were held in that search, so it can miss a state that is lower only once they have moved. For the states that count it found none more than 0.03 eV lower.", "With r²SCAN, VASP also relaxed the states that are stable or nearly so in a larger supercell, of 96 atoms whose images lie 13.9 Å apart, and corrected them likewise. That changed their energies by −0.07 eV at +2, +0.04 eV at +1 and −0.03 eV at 0. In that cell they and the perfect crystal were last relaxed with four k-points in place of one, which by itself changed their energies by up to 0.07 eV, except that a state with a trapped or a widely spread carrier kept one, and takes that change from a state without it. DD-RSH-CAM wasn't run in that cell, and its energies at those charges are given the same changes. Any other charge takes the change of the nearest one that was repeated.", "As the Fermi level rises through the gap, the defect's charge goes from +2 to 0. (+2/0) lies 1.47 eV above the valence-band top and 0.42 eV below the conduction-band bottom. It takes more than one electron at once (negative U), and there the charge +1 lies 0.12 eV higher. No negative state was found to be stable in the gap.", "Counting from the valence-band top, the study from r²SCAN's energies, in HSE06's gap of 1.7 eV, has (+2/0) at 1.38 eV. That puts (+2/0) 0.29 eV below HSE06's conduction-band bottom.", "At a charge of +2, it has 1 Al at 2.77 Å and 3 Ga at 2.85 Å, where As had 1 Al at 2.45 Å and 3 Ga at 2.46 Å. At a charge of 0, it has 1 Al at 2.71 Å and 2 Ga at 2.86 Å, where As had 1 Al at 2.45 Å and 3 Ga at 2.46 Å (of which 1 Ga is now 3.74 Å away), and one Ga atom has moved 1.4 Å away from the defect's site.", "The defect's own relaxation in DD-RSH-CAM gained 0.00 eV at +2, 0.00 eV at +1 and 0.01 eV at 0.", "The following capture's numbers are only for information, and aren't settled, since one of its two states isn't counted as stable. At a charge of 0 the defect can capture a hole from the valence-band top, which frees 1.35 eV. The atoms then move, by 8.3 amu^½ Å in mass-weighted distance, and give 0.35 eV to phonons, so the emission peaks at 0.99 eV. By the forces that set off that motion, the phonons' mean energy is 20 meV, and so the Huang–Rhys factor is 18. That makes the band 0.20 eV wide at half its height in the cold, and 0.33 eV at 300 K. The two states' parabolas cross 0.69 eV up, which is the classical barrier to capture without light. Any error in DD-RSH-CAM's gap passes into these energies. This capture is at the level (+1/0), 1.35 eV above the valence-band top and 0.55 eV below the conduction-band bottom. That isn't among the levels above, since the state at a charge of +1 misses being stable by 0.12 eV where it comes nearest. In that state, with one unpaired electron, it has 1 Al at 2.73 Å and 3 Ga at 2.87 to 2.95 Å, where As had 1 Al at 2.45 Å and 3 Ga at 2.46 Å."]}, "run_times": ["HSE06 single point, with a search for lower states, in our DFT code, 2 runs (48 atoms): 113 to 147 s each on 8 vCPUs (AMD EPYC).", "HSE06 relaxation, with a search for lower states, in our DFT code, 4 runs (48 atoms): 70 to 564 s each on 8 vCPUs (AMD EPYC, Intel Xeon).", "HSE06 band edges of the host in our DFT code (8 atoms): 5 s on 16 vCPUs (AMD EPYC).", "HSE06 relaxation of the host's own cell in our DFT code (8 atoms): 14 s on 8 vCPUs (AMD EPYC).", "HSE06 band edges of the host in our DFT code (8 atoms): 12 s on 8 vCPUs (AMD EPYC).", "DD-RSH-CAM single point, with a search for lower states, in our DFT code, 2 runs (48 atoms): 141 to 183 s each on 8 vCPUs (AMD EPYC).", "DD-RSH-CAM relaxation, with a search for lower states, in our DFT code, 4 runs (48 atoms): 105 to 1,210 s each on 8 vCPUs (AMD EPYC, Intel Xeon).", "DD-RSH-CAM band edges of the host in our DFT code (8 atoms): 8 s on 16 vCPUs (AMD EPYC).", "DD-RSH-CAM relaxation of the host's own cell in our DFT code (8 atoms): 29 s on 8 vCPUs (Intel Xeon).", "DD-RSH-CAM band edges of the host in our DFT code (8 atoms): 76 s on 8 vCPUs (Intel Xeon).", "HSE06 single point of a reference in our DFT code, 2 runs (2 to 4 atoms): 17 to 28 s each on 8 vCPUs (AMD EPYC).", "r²SCAN single point, with a search for lower states, in our DFT code, 3 runs (48 atoms): 27 to 37 s each on 8 vCPUs (AMD EPYC).", "r²SCAN single point of a reference in our DFT code, 2 runs (2 to 4 atoms): 3 to 5 s each on 8 vCPUs (AMD EPYC)."]}